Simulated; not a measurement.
{"formula": "Ag2MnGeTe4", "space_group": "Pmn2_1", "property": "refractive index and optical absorption", "method": {"name": "r²SCAN+rVV10 by independent particles, moved to HSE06's gap, without excitons, local fields, phonons or spin–orbit coupling", "program": "dft", "known_error": "We have no test on magnets, and in our tests on 54 other crystals with direct gaps over 1.2 eV, it missed the refractive index measured below the gap by 3% on average."}, "notes": ["In a magnet one shift for all transitions is crude, and those within an ion's own shell, which colour many such crystals, are missing. If p, d or f levels of Te form a band edge, spin–orbit coupling mixes them, which can brighten a weak or forbidden transition, though not one that parity forbids, and can shrink the spread between polarisations.", "Spin–orbit coupling, which is left out, narrows the band gap by an estimated 0.10 eV, and may move the onsets by as much.", "HSE06 can hold up moments and open a false gap in a compound that is really a metal, as many with one d electron or a mixed valence are.", "The onsets share the error of HSE06's gap. In our tests on eight chalcogenides of divalent manganese, HSE06 missed the measured gap by 0.3 eV on average, and was about 1 eV too narrow in the one oxide.", "The remaining notes are on the crystal's structure and ground state.", "Without a U, the gap in r²SCAN+rVV10 of a compound with moments on an open d shell can be several times too narrow.", "r²SCAN+rVV10 can choose the wrong magnetic order, or give one to a crystal that really has none."], "caution": "Some of these results are doubtful; see the notes after them.", "values": {"refractive_index_at_long_wavelengths": 3.07, "electronic_permittivity": 9.42, "refractive_index_at_589_nm": 3.34, "refractive_index_at_589_nm_by_polarisation": {"along a": 3.24, "along b": 3.24, "along c": 3.53}, "birefringence_at_long_wavelengths": 0.112, "birefringence_at_589_nm": 0.3, "abbe_number": null, "onset_of_direct_absorption_at_1_per_μm_eV": 1.06, "onset_above_band_gap_eV": 0.1, "onset_of_direct_absorption_at_10_per_μm_eV": 1.96, "direct_absorption_at_589_nm_per_μm": 12, "efficiency_of_an_ideal_solar_cell_0.5_μm_thick_by_direct_absorption_percent": 28.4}, "structure": {"cell": {"a": 8.718, "b": 7.702, "c": 7.315}, "sites": [["Ag", "4b", 0.2451, 0.1793, 0], ["Mn", "2a", 0, 0.3468, 0.4777], ["Ge", "2a", 0, 0.6669, 0.984], ["Te", "2a", 0, 0.3556, 0.8507], ["Te", "2a", 0, 0.6714, 0.3403], ["Te", "4b", 0.243, 0.8368, 0.874]], "relaxed_in": "r²SCAN+rVV10", "starting_structure": "a calculated one from the Alexandria database"}, "ground_state": {"method": "r²SCAN+rVV10", "program": "dft", "energy_above_hull_meV_per_atom": 31, "magnetic_order": "antiferromagnetic"}, "notes_on_the_results": {"notes": ["Every transition is moved up by 0.47 eV, which makes the least direct gap 0.97 eV, as in HSE06. That is also its band gap, to within 0.02 eV.", "The transition across r²SCAN+rVV10's least direct gap is weak: its Kane energy 2|p|²/m is 0.84 eV, as a mean over polarisations (2.5 along a, 0.00 along b and 0.01 along c). The first transition at that point whose mean Kane energy is 1 eV or more lies 0.23 eV higher.", "Some polarisation reaches 1 per μm at 0.98 eV, and at 1.22 eV all of them do, a spread of 0.24 eV. By axis, it is first reached at 0.98 eV along a, 1.22 eV along b and 1.18 eV along c.", "Up to 8 eV, the mean ε₂, smoothed by 0.1 eV, has a peak of 9.6 at 4.3 eV.", "Light of 589 nm lies above the direct gap, so the index there is the real part of a complex one, which we haven't tested and which can change fast with the wavelength. The mean index rises by 0.0244 from 656 to 486 nm, for an Abbe number of 96.0, which doesn't count, since the crystal absorbs at or near those wavelengths.", "The mean indices, the absorption, its onsets and the efficiency are from n and k averaged over the three principal polarisations, whose permittivities are the eigenvalues of the complex tensor. The electronic permittivity is the mean of those eigenvalues in the static limit, and so needn't be the mean index squared. At 589 nm the three polarisations have indices of 3.23, 3.24 and 3.53, and coefficients 4πk/λ of 9.9, 14 and 14 per μm. Where the polarisations differ much, a real film or powder can be far from their mean, depending on its grains' size and orientation.", "Sunlight (AM1.5G) offers 50.5 mA/cm² above the band gap of 0.96 eV, of which a film 500 nm thick on a mirror, with no reflection at its front, absorbs 46.0. With only the radiative loss of a perfect absorber with that gap, a film's efficiency would be 28.4%.", "The remaining notes are on the crystal's structure and ground state.", "The ground state's band edges weren't searched for again with spin–orbit coupling, so its gap with that may be too wide."]}, "run_times": {"this_property": ["HSE06 single point with band energies, 2 runs (32 atoms, 9 k-points, bands at 3 k-points, spin-polarised): 3.5 to 3.6 min each on 32 vCPUs (Intel Xeon).", "PBEsol+U single point, 2 runs (32 atoms, 4 k-points, spin-polarised): 26 to 36 s each on 4 vCPUs (Intel Xeon).", "PBEsol+U search for the lowest filling of the orbitals (32 atoms, 4 k-points, spin-polarised, light settings): 48 s on 4 vCPUs (Intel Xeon).", "r²SCAN+rVV10 single point with independent-particle optics (32 atoms, 48 k-points, 12-point k-mesh for the optics, 453 bands, k·p interpolation between the k-points, spin-polarised): 8.3 min on 16 vCPUs (Intel Xeon).", "r²SCAN+rVV10 single point with independent-particle optics (32 atoms, 48 k-points, 1 k-point for the optics, 62 empty bands, spin-polarised): 6.8 min on 16 vCPUs (Intel Xeon).", "Together these used 7.9 vCPU-hours."]}}